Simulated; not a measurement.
{"formula": "SrZn7Al5", "space_group": "Imm2", "property": "orbital make-up of the electronic states", "method": {"name": "r²SCAN, with Löwdin's projections of the states", "program": "our DFT code", "known_error": "In our tests on 61 crystals, our DFT code and VASP agreed within 0.05 eV on a centre and 1 point on a share nine times in ten, but another choice of orbitals often changes a share by 10 to 60% of itself, and typically moves a centre by 0.1 eV, or by 0.3 for an early metal's d and 0.7 for a metal's p."}, "notes": ["Our DFT code projects the states on free atoms' orbitals, made orthogonal by Löwdin's method, and our own script averages over energy, so counts and shares are approximate.", "A shell's centre is the mean energy of the middle 80% of its filled states, over all its element's atoms, and its marks are the means around their 10% and 90% points. Its count includes its share of the bonds, so a formally empty shell has one too.", "In our tests against measurement (in arXiv:1505.05245 and arXiv:2007.11150), r²SCAN put the d states of Zn and Cd 1.6 to 3.2 eV too high.", "Energies are from the Fermi level, and states are counted down to −17 eV. A shell may have gaps between its marks, so its centre is a mean and needn't be a level. Weight in a distant band can pull a mark far out, and the centre too.", "Densities of states are of both spins, and are converged to about 5%, except beside narrow peaks and in dips. Those at the Fermi level are averaged over about 0.1 eV, so beside a steep edge they take in its tail.", "The empty d shell of Sr is projected on for the shares, and not for the counts.", "The d shell of Sr is wide enough to take in part of the neighbours' states, so its weight at the Fermi level can be too high."], "caution": "Some of these results are doubtful; see the notes after them.", "values": {"filled_shells": {"Zn 3d": {"electrons_per_atom": 10.0, "centre_eV": -7.91, "lower_mark_eV": -8.3, "upper_mark_eV": -7.5}, "Al 3p": {"electrons_per_atom": 2.9, "centre_eV": -4.09, "lower_mark_eV": -8.4, "upper_mark_eV": -1.0}}, "states_at_the_fermi_level_per_eV_per_atom": 0.29, "mean_states_per_eV_per_atom_in_ranges_from_the_fermi_level": {"−1.5 to 0 eV": 0.28, "−0.3 to 0 eV": 0.25, "0 to 0.3 eV": 0.34, "0 to 1.5 eV": 0.34}, "shares_at_the_fermi_level_percent": {"Al 3p": 31, "Sr 4d": 8, "Zn 3d": 2, "the rest": 59}, "states_at_the_fermi_level_per_eV_per_atom_of_its_element": {"Sr 4d": 0.31, "Zn 3d": 0.01, "Al 3p": 0.24}}, "structure": {"cell": {"a": 5.559, "b": 8.964, "c": 8.853}, "sites": [["Sr", "2a", 0, 0, 0], ["Zn", "2a", 0, 0, 0.3533], ["Zn", "2a", 0, 0, 0.6411], ["Zn", "2b", 0, 0.5, 0.278], ["Zn", "4d", 0, 0.275, 0.4993], ["Zn", "4d", 0, 0.3564, 0.9973], ["Al", "2b", 0, 0.5, 0.728], ["Al", "8e", 0.2484, 0.2549, 0.2478]], "relaxed_in": "r²SCAN", "starting_structure": "a calculated one from the Alexandria database"}, "ground_state": {"method": "r²SCAN", "program": "our DFT code", "energy_above_hull_meV_per_atom": 89, "magnetic_order": "none"}, "notes_on_the_results": {"notes": ["Within 1.5 eV of the Fermi level the density of states, per eV and atom and averaged over about 0.1 eV, is highest (0.38) at +1.05 eV. Within 1.5 eV of the Fermi level it is lowest (0.24) at −0.95 eV.", "The rest of the states lies in shells that aren't named, such as most elements' outer s, or in no orbital, as between the atoms. At the Fermi level it is so large that the named shells are a poor description. Most metals' empty p shells aren't projected on, so their neighbours' counts and shares take in part of that weight."]}, "run_times": {"this_property": ["Our DFT code, r²SCAN single point with density of states, 2 runs (13 atoms, 8×8×8 k-mesh, 14×14×14 k-mesh for the density of states): 74 to 83 s each on 16 vCPUs (AMD EPYC).", "Of these, the runs added for the analysis of the shells (methods run: r²SCAN) used 22 vCPU-minutes.", "Of these, the runs added for the analysis of the Fermi level (methods run: r²SCAN) used 20 vCPU-minutes.", "A calculation may also rest on runs that weren't added for it."]}}